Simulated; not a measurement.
{"formula": "HfI2Br2", "space_group": "P2/c", "property": "electric field gradients and quadrupole couplings", "method": {"name": "r²SCAN+rVV10", "program": "dft", "known_error": "In our tests on 74 crystals, 83 quadrupole couplings of various elements lay typically 10% from the measured ones, and within 25% four times in five, though small ones can be far off."}, "notes": ["The gradients are for atoms at rest. Vzz is the tensor's principal value of largest size. A coupling is the size of eQVzz/h, for the isotope's tabulated quadrupole moment Q (Stone, IAEA, INDC(NDS)-0833, 2021).", "Spin–orbit coupling is left out, which can move the gradients at and beside Hf and I. In our tests it moved some heavy elements' by next to nothing, and Bi's in Bi₂Se₃ by over half.", "The remaining notes are on the crystal's structure and ground state.", "The gap of a halide in r²SCAN+rVV10 is typically 25 to 35% too narrow, by our tests.", "With spin–orbit coupling a gap in r²SCAN+rVV10 is usually too narrow, so it needn't be nearer the real one than the gap without."], "values": {"sites": {"Hf": {"Vzz_1e21_V_per_m2": -9.79, "asymmetry": 0.56, "isotope": "177Hf", "quadrupole_coupling_size_MHz": 798, "highest_NQR_line_MHz": 165}, "I": {"Vzz_1e21_V_per_m2": -27.6, "asymmetry": 0.39, "isotope": "127I", "quadrupole_coupling_size_MHz": 459, "highest_NQR_line_MHz": 134}, "Br": {"Vzz_1e21_V_per_m2": 11.4, "asymmetry": 0.43, "Vzz_axis": "towards a neighbouring Hf", "isotope": "79Br", "quadrupole_coupling_size_MHz": 84.8, "highest_NQR_line_MHz": 43.7}}}, "structure": {"cell": {"a": 7.054, "b": 7.872, "c": 6.963, "beta": 109.5}, "sites": [["Hf", "2e", 0, 0.1682, 0.25], ["I", "4g", 0.2402, 0.1223, 0.9956], ["Br", "4g", 0.2442, 0.3691, 0.4738]], "relaxed_in": "r²SCAN+rVV10", "starting_structure": "a calculated one, made by putting other elements into a structure from the Materials Project or the Crystallography Open Database and relaxing it with the learned potential PET-OMat"}, "ground_state": {"method": "r²SCAN+rVV10", "program": "dft", "energy_above_hull_meV_per_atom": 8, "magnetic_order": "none"}, "notes_on_the_results": {"notes": ["By Löwdin's projections, Br's p orbital along the axis of Vzz holds 1.69 electrons, and the two across it 1.80 each on average. These counts move charge from anions to cations, so they compare only between sites with like neighbours, and to about 0.03 electron. In our tests an imbalance of under 0.2 electron followed the gradient poorly."]}, "run_times": {"this_property": ["r²SCAN+rVV10 single point with electric field gradients (10 atoms, 120 k-points): 12 s on 16 vCPUs (Intel Xeon).", "r²SCAN+rVV10 single point (10 atoms, 120 k-points): 20 s on 16 vCPUs (Intel Xeon).", "Together these used 8.5 vCPU-minutes."]}}